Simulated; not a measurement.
{"formula": "CaCu8Sb4", "space_group": "I4/m", "property": "Mössbauer parameters", "of": {"nucleus": "121Sb"}, "method": {"name": "r²SCAN", "program": "dft", "known_error": "In our tests its isomer shifts missed 16 measured ones by 0.5 mm/s on average, and its quadrupole couplings missed 83 measured ones of various elements, three of them Sb's, by 10% in the median."}, "notes": ["The parameters are for atoms at rest. Velocities are for the γ ray of 37.13 keV. The coupling is eQVzz, for the ground level's tabulated quadrupole moment Q of −543 mb (Stone, IAEA, INDC(NDS)-0833, 2021).", "The isomer shift is against InSb, from the density at the nucleus by a straight line that is fitted to the measured shifts of 16 sites. In our tests that line put InSb itself at +0.47 mm/s, and not at zero. How well it ranks similar crystals hasn't been tested.", "Spin–orbit coupling is left out, which can move the gradients at and beside Sb. In our tests it moved some heavy elements' by next to nothing, and Bi's in Bi₂Se₃ by over half."], "caution": "Some of these results are doubtful; see the notes after them.", "values": {"sites": {"Sb": {"isomer_shift_mm_per_s": 0.69, "quadrupole_coupling_mm_per_s": 2.48, "Vzz_1e21_V_per_m2": -5.67, "asymmetry": 0.18, "Vzz_axis": "at right angles to c"}}}, "structure": {"cell": {"a": 10.884, "c": 3.947}, "sites": [["Ca", "2a", 0, 0, 0], ["Cu", "8h", 0.021, 0.3849, 0], ["Cu", "8h", 0.2025, 0.6811, 0], ["Sb", "8h", 0.2599, 0.4383, 0]], "relaxed_in": "r²SCAN", "starting_structure": "a guess, made by putting other elements into a known structure and scaling its cell"}, "ground_state": {"method": "r²SCAN", "program": "dft", "energy_above_hull_meV_per_atom": 76, "magnetic_order": "none"}, "notes_on_the_results": {"notes": ["At Sb, a coarser mesh of k-points changes the quadrupole coupling by 0.14 mm/s.", "By Löwdin's projections, Sb's valence shell holds 1.69 s and 4.05 p electrons, of which the p orbital along the axis of Vzz holds 1.39 electrons, and the two across it 1.33 each on average. These counts move charge from anions to cations, so they compare only between sites with like neighbours, and to about 0.03 electron. In our tests an imbalance of under 0.2 electron followed the gradient poorly. In a few test crystals an s electron was worth about −19 mm/s of shift, and a p electron +1."]}, "run_times": {"this_property": ["r²SCAN single point with electric field gradients, 2 runs (13 atoms): 7 s (375 k-points) and 15 s (1,029 k-points) on 16 vCPUs (AMD EPYC).", "r²SCAN single point (13 atoms, 375 k-points): 10 s on 16 vCPUs (AMD EPYC).", "Together these used 8.5 vCPU-minutes."]}}